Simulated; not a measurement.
{"formula": "C12H12N2S2", "space_group": "P2_1/c", "property": "orbital make-up of the electronic states", "method": {"name": "r²SCAN+rVV10, with Löwdin's projections of the states", "program": "our DFT code", "known_error": "In our tests on 61 crystals, our DFT code and VASP agreed within 0.05 eV on a centre and 1 point on a share nine times in ten, but another choice of orbitals often changes a share by 10 to 60% of itself, and typically moves a centre by 0.1 eV, or by 0.3 for an early metal's d and 0.7 for a metal's p."}, "notes": ["Our DFT code projects the states on free atoms' orbitals, made orthogonal by Löwdin's method, and our own script averages over energy, so counts and shares are approximate.", "A shell's centre is the mean energy of the middle 80% of its filled states, over all its element's atoms, and its marks are the means around their 10% and 90% points. Its count includes its share of the bonds, so a formally empty shell has one too.", "What a shell has below the lowest energy that is counted, as in the 2s bands of N, O and F, is left out, so its count can be short.", "Energies are from the valence-band top, and states are counted down to −12 eV. A shell may have gaps between its marks, so its centre is a mean and needn't be a level. Weight in a distant band can pull a mark far out, and the centre too.", "The shares of the highest filled and the lowest empty state are means over any states that are degenerate with them. Those within 0.3 eV can differ, since a flatter band nearby can outweigh that state.", "The rest of the states lies in shells that aren't named, such as most elements' outer s, or in no orbital, as between the atoms.", "The remaining notes are on the crystal's structure and ground state.", "In a crystal of molecules, the gap in r²SCAN+rVV10 was typically 35 to 45% narrower than by G₀W₀ in our tests."], "values": {"filled_shells": {"C 2p": {"electrons_per_atom": 2.8, "centre_eV": -5.06, "lower_mark_eV": -9.0, "upper_mark_eV": -1.4}, "H 1s": {"electrons_per_atom": 0.7, "centre_eV": -5.72, "lower_mark_eV": -9.5, "upper_mark_eV": -3.1}, "N 2p": {"electrons_per_atom": 3.6, "centre_eV": -3.45, "lower_mark_eV": -9.2, "upper_mark_eV": -0.7}, "S 3p": {"electrons_per_atom": 3.8, "centre_eV": -2.71, "lower_mark_eV": -6.3, "upper_mark_eV": -0.2}}, "shares_within_0.3_eV_of_the_valence_band_top_percent": {"S 3p": 63, "C 2p": 22, "N 2p": 10, "H 1s": 4, "the rest": 1}, "shares_within_0.3_eV_of_the_conduction_band_bottom_percent": {"C 2p": 75, "N 2p": 16, "S 3p": 4, "the rest": 5}, "shares_of_the_highest_filled_state_percent": {"S 3p": 66, "C 2p": 20, "N 2p": 9, "H 1s": 3, "the rest": 1}, "shares_of_the_lowest_empty_state_percent": {"C 2p": 79, "N 2p": 13, "S 3p": 3, "the rest": 5}}, "structure": {"cell": {"a": 8.49, "b": 5.282, "c": 13.275, "beta": 112.74}, "sites": [["C", "4e", 0.0215, 0.0965, 0.4667], ["C", "4e", 0.0572, 0.5549, 0.643], ["C", "4e", 0.1001, 0.0381, 0.8477], ["C", "4e", 0.1814, 0.0936, 0.4612], ["C", "4e", 0.2227, 0.2212, 0.9003], ["C", "4e", 0.4364, 0.5307, 0.3173], ["H", "4e", 0.123, 0.6122, 0.2996], ["H", "4e", 0.1555, 0.0835, 0.1852], ["H", "4e", 0.2709, 0.5536, 1.0037], ["H", "4e", 0.3423, 0.5256, 0.2334], ["H", "4e", 0.4231, 0.7041, 0.358], ["H", "4e", 0.4355, 0.0228, 0.183], ["N", "4e", 0.0993, 0.7315, 0.5864], ["S", "4e", 0.4237, 0.2426, 0.8942]], "relaxed_in": "r²SCAN+rVV10", "starting_structure": "a measured one from the Crystallography Open Database"}, "ground_state": {"method": "r²SCAN+rVV10", "program": "our DFT code", "energy_above_hull_meV_per_atom": 188, "magnetic_order": "none"}, "run_times": {"this_property": ["Our DFT code, r²SCAN+rVV10 single point with density of states (56 atoms, 45 k-points, 385-point k-mesh for the density of states): 1.7 min on 16 vCPUs (Intel Xeon)."]}}